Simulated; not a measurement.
{"formula": "InAsSe3", "space_group": "C2/m", "property": "point defect", "of": {"defect": "Se on In's site"}, "method": {"name": "DD-RSH-CAM supercell at one k-point, with the atoms held where r²SCAN+rVV10 left them after a search in PBEsol, and corrected for its size", "program": "VASP 6.6.1, with our DFT code for the band gap and the permittivities, and pydefect 0.10.1 for the correction"}, "notes": ["VASP then ran DD-RSH-CAM on four of the defect's structures and on the perfect cell, with the atoms held. Those are the states that were stable in r²SCAN or might become so, and the hybrid hasn't tested any other charge. The valence-band top is the perfect cell's highest level, moved by r²SCAN's step from its k-point to the true top, and the gap of 1.2 eV is DD-RSH-CAM's by our DFT code. DD-RSH-CAM's share of exact exchange falls from 100% at short range to 14% at long range, which is the inverse of the crystal's electronic permittivity, and is half way between at 0.4 Å.", "Only the nearest neighbours are listed, so longer bonds may be left out."], "caution": "Some of these results are doubtful; see the notes after them.", "values": {"host_band_gap_eV": 1.2, "stable_charges": [1, -1], "further_charges_may_be_stable": true, "transition_levels": [{"charges": "+1/-1", "above_valence_band_eV": 0.53, "below_conduction_band_eV": 0.67}]}, "structure": {"cell": {"a": 16.908, "b": 3.679, "c": 10.614, "beta": 117.26}, "sites": [["In", "4i", 0.1568, 0, 0.3894], ["As", "4i", 0.441, 0, 0.2337], ["Se", "4i", 0.1451, 0, 0.9233], ["Se", "4i", 0.3182, 0, 0.4097], ["Se", "4i", 0.4313, 0, 0.8148]], "relaxed_in": "r²SCAN+rVV10", "starting_structure": "a calculated one from the Alexandria database"}, "ground_state": {"method": "r²SCAN+rVV10", "program": "our DFT code", "energy_above_hull_meV_per_atom": 102, "magnetic_order": "none"}, "notes_on_the_results": {"notes": ["Those differ slightly, which adds to the error of any difference between the runs, and can by itself fail a check.", "Charges from +3 to −1 were calculated, in a supercell of 50 atoms whose images lie 10.6 Å apart. There, at one mean-value k-point, away from Γ, VASP relaxed 18 defect structures with PBEsol, and then, with r²SCAN+rVV10, the best at each charge that the defect held. A relaxation stops, often at its first step in the second functional, once it is predicted to gain under 4 meV more in the first or 8 meV in the second, and that gain is counted. One that runs out of steps may have up to 50 meV left. The size correction (after Kumagai and Oba) uses a static permittivity of 5.8 to 12.4 by axis, from our DFT code's perturbation theory with r²SCAN. That functional gives this crystal a direct gap of only 0.45 eV, so the permittivity is a rough one, from a coarse k-mesh that avoids the points of high symmetry.", "As the Fermi level rises through the gap, the defect's charge goes from +1 to −1. (+1/−1) lies 0.53 eV above the valence-band top and 0.67 eV below the conduction-band bottom. It takes more than one electron at once, but there the charge 0 lies 0.01 eV higher, so near that a negative U isn't shown.", "Counting from the valence-band top, the study from r²SCAN+rVV10's energies, in HSE06's gap of 0.9 eV, has (+1/0) unsettled at 0.07 eV; (0/−1) at 0.35 eV. That puts (0/−1) 0.52 eV below HSE06's conduction-band bottom. That study's energy at a charge of 0 isn't plain r²SCAN's, whose self-interaction tends to spread a carrier. The trapped hole's energy is taken from its orbital, as calculated in the same structure without that carrier.", "At a charge of +1, it has 5 Se at 2.36 to 2.75 Å, where In had 5 Se at 2.64 to 2.71 Å, and lies 0.4 Å off the site, and one Se atom has moved 0.7 Å towards the defect's site. At a charge of −1, it has 4 Se at 2.58 to 2.70 Å, where In had 5 Se at 2.64 to 2.71 Å (of which 1 Se is now 4.02 Å away), and lies 0.5 Å off the site, and one Se atom has moved 1.0 Å away from the defect's site.", "With self-interaction taken out, the study in r²SCAN traps a hole 0.35 eV from the valence-band top, at a charge of 0. Methods can differ by half an eV or more on such a carrier, even on one structure.", "The remaining notes are on the crystal's structure and ground state.", "In r²SCAN+rVV10, a gap as narrow as this crystal's is often half the real one, or less."], "on_the_method": {"known_error": "This sort of defect wasn't checked systematically, but donors' levels deeper than 0.1 eV were 0.4 eV from measured ones on average, and anion vacancies' 0.2 eV."}}, "run_times": {"this_property": ["Our DFT code, r²SCAN DFPT permittivity and Born charges with their ground state (10 atoms, 144 k-points, further k-points of its own for the field's response): 2.6 min on 16 vCPUs (Intel Xeon).", "Our DFT code, RPA@r²SCAN dielectric matrix at one q-point with its ground state (10 atoms, 3 k-points, 1,224 empty bands, 150 eV screening cutoff): 41 s on 16 vCPUs (Intel Xeon).", "Our DFT code, DD-RSH-CAM single point (10 atoms, 81 k-points): 4.4 min on 16 vCPUs (Intel Xeon).", "Our DFT code, DD-RSH-CAM's screened stand-in single point with band energies (10 atoms, 81 k-points, bands at 8 k-points): 3.6 min on 16 vCPUs (AMD EPYC).", "Our DFT code, r²SCAN single point, 2 runs (10 atoms): 11 s (36 k-points) and 21 s (144 k-points) on 4 vCPUs (AMD EPYC).", "Our DFT code, r²SCAN single point with band energies, 2 runs (10 atoms, 81 k-points): 9 s (bands at 52 k-points) and 15 s (bands at 132 k-points) on 16 vCPUs (AMD EPYC).", "Our DFT code, r²SCAN single point with band energies, 3 runs (10 atoms, 81 k-points, bands at 10 k-points): 13 to 17 s each on 4 vCPUs (AMD EPYC), summing to 44 s.", "Our DFT code, HSE06 single point with band energies (10 atoms, 81 k-points, bands at 8 k-points): 4.2 min on 16 vCPUs (AMD EPYC).", "Our DFT code, r²SCAN single point with band energies (10 atoms, 81 k-points, bands at 4 k-points): 19 s on 4 vCPUs (Intel Xeon).", "Our DFT code, r²SCAN DFPT permittivity and Born charges with their ground state (10 atoms, 36 k-points): 2.7 min on 16 vCPUs (AMD EPYC).", "Our DFT code, r²SCAN DFPT Γ-point phonons with their ground state (10 atoms, 36 k-points): 16 min on 16 vCPUs (Intel Xeon).", "pydefect, finite-size charge corrections, 25 runs: 2 to 4 s each on 4 vCPUs (AMD EPYC), summing to 77 s.", "Its runs, timed or not, include those on the perfect crystal, and the semilocal search for the defect's structures."]}}